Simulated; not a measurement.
{"formula": "HgAs2", "space_group": "C2/m", "property": "relaxed structure and formation energy", "method": {"name": "r²SCAN+rVV10", "program": "dft", "known_error": "On layered crystals in our tests, it missed measured formation enthalpies by 0.08 eV per atom and volumes by 1.9% on average. Its competing phases and elements may have used any of our builds. Put on one zero, their energies agreed within 0.13 meV per atom in nine of ten, but about one magnetic run in fifty ended in another state."}, "notes": ["The values with spin–orbit coupling rest on a further run, with no atom moved. All the others leave it out.", "The hull is built from a list of measured and predicted phases of these elements, in the same method. Most of those were relaxed by a learned potential and then loosely by DFT, which in a few left the potential's cell as it was.", "The states at the Fermi level are averaged over about 0.1 eV.", "A label such as As1 counts that element's sites, in the structure's order."], "structure": {"cell": {"a": 8.097, "b": 3.63, "c": 10.056, "beta": 102.35}, "sites": [["Hg", "4i", 0.1453, 0, 0.0956], ["As", "4i", 0.1367, 0, 0.5847], ["As", "4i", 0.435, 0, 0.2709]], "relaxed_in": "r²SCAN+rVV10", "before_relaxation": {"source": "a calculated one from the Alexandria database", "space_group": "C2/m", "cell": {"a": 8.162, "b": 3.675, "c": 10.584, "beta": 103.86}, "sites": [["Hg", "4i", 0.146, 0, 0.0993], ["As", "4i", 0.1395, 0, 0.585], ["As", "4i", 0.4379, 0, 0.2796]]}}, "values": {"formation_energy_eV_per_atom": 0.018, "energy_above_hull_meV_per_atom": 18, "cohesive_energy_eV_per_atom": 2.27, "band_gap_eV": 0.0, "states_at_fermi_level_per_eV_per_atom": 0.11, "unenhanced_sommerfeld_coefficient_mJ_per_K2_per_mol_of_atoms": 0.25, "density_g_per_cm3": 8.06, "volume_Å3_per_atom": 24.06, "magnetic_order": "none", "formation_energy_with_spin_orbit_eV_per_atom": 0.01, "band_gap_with_spin_orbit_eV": 0.0, "states_at_fermi_level_with_spin_orbit_per_eV_per_atom": 0.11, "dimensions_of_bonding": 2, "is_polar": false, "nearest_neighbours_Å": {"As–As": 2.47, "Hg–As": 2.62}, "neighbours": {"Hg": "3 As (1 at 2.62 and 2 at 3.25 Å) and 3 Hg (1 at 2.70 and 2 at 3.36 Å) [2 more As at 3.78 Å]", "As1": "3 As (2 at 2.47 and 1 at 2.49 Å)", "As2": "2 As at 2.47 Å and 3 Hg (1 at 2.62 and 2 at 3.25 Å)"}, "lowest_mixture_of_other_formulas": [{"formula": "As", "share_of_atoms": 0.667}, {"formula": "Hg", "share_of_atoms": 0.333}], "energy_above_that_mixture_meV_per_atom": 18}, "notes_on_the_results": {"notes": ["DFT reaches this structure both by itself and after a learned potential has taken the relaxation's first steps. No distortion of lower symmetry was looked for, except any that an order of spins or orbitals brings, so the crystal may be unstable against one.", "Through its 3 As, Hg shares corners with 6 Hg (Hg–As–Hg 68 to 98°).", "The strongest bonds, judged by their lengths, form layers, and the shortest contact between those is Hg–As at 3.25 Å.", "The formation energy is relative to solid Hg and grey As.", "Another structure of this formula, one built by analogy with a form of CdAs₂, in space group I4_122, lies 20 meV per atom above the crystal.", "No lower state came from starting with parallel spins.", "Its electrons could fill whole bands, but these overlap the next by at least 0.75 eV."]}, "run_times": {"relaxation_and_ground_state": ["The learned potential PET-MAD, first guess at the structure, which DFT may not use (6 atoms): 13 s on 4 vCPUs (AMD EPYC).", "r²SCAN+rVV10 single point, 6 runs (6 atoms): from 10 s (225 k-points, light settings) to 18 s (225 k-points, spin-polarised, light settings) on 4 vCPUs (AMD EPYC), summing to 88 s.", "r²SCAN+rVV10 relaxation, 3 runs (6 atoms): from 8 s (288 k-points, 2 steps) to 34 s (735 k-points, 9 steps) on 16 vCPUs (AMD EPYC), summing to 71 s.", "r²SCAN+rVV10 relaxation, 2 runs (6 atoms, 72 k-points): 10 s (3 steps) and 20 s (9 steps) on 4 vCPUs (AMD EPYC).", "r²SCAN+rVV10 single point with band energies (6 atoms, 384 k-points, bands at 432 k-points): 15 s on 16 vCPUs (AMD EPYC).", "r²SCAN+rVV10 single point with density of states (6 atoms, 144 k-points, 1,152-point k-mesh for the density of states): 11 s on 16 vCPUs (AMD EPYC).", "r²SCAN+rVV10+SOC single point with density of states (6 atoms, 144 k-points, 1,152-point k-mesh for the density of states): 25 s on 16 vCPUs (AMD EPYC).", "Together these used 41 vCPU-minutes."]}}